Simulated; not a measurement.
{"formula": "ScO2", "space_group": "C2/m", "property": "point defect", "of": {"defect": "S on O's site", "site": ["O", "4i", 0.4012, 0, 0.5452]}, "method": {"name": "HSE06 supercell at one k-point, with the atoms held where r²SCAN left them after a search in PBEsol, and corrected for its size", "program": "VASP 6.6.1, with our DFT code for the band gap and the permittivities, and pydefect 0.10.1 for the correction", "known_error": "This sort of defect wasn't checked systematically, but donors' levels deeper than 0.1 eV were 0.3 eV from measured ones on average, and anion vacancies' 0.5 eV."}, "notes": ["An electron that might trap itself beside it wasn't sought. Only the nearest neighbours are listed, so longer bonds may be left out.", "The remaining notes are on the crystal's structure and ground state.", "The gap in r²SCAN is typically 20 to 30% too narrow, by our tests."], "caution": "Some of these results are doubtful; see the notes after them.", "values": {"host_band_gap_eV": 5.32, "stable_charges": null, "transition_levels": [{"charges": "+3/+2", "above_valence_band_eV": 0.27, "below_conduction_band_eV": 5.04}, {"charges": "+2/0", "above_valence_band_eV": 1.61, "below_conduction_band_eV": 3.7}, {"charges": "0/-2", "above_valence_band_eV": null, "below_conduction_band_eV": null}]}, "structure": {"cell": {"a": 6.569, "b": 3.368, "c": 5.746, "beta": 95.8}, "sites": [["Sc", "4i", 0.1784, 0, 0.2254], ["O", "4i", 0.1426, 0, 0.8536], ["O", "4i", 0.4012, 0, 0.5452]], "relaxed_in": "r²SCAN", "starting_structure": "a calculated one from the Open Quantum Materials Database"}, "ground_state": {"method": "r²SCAN", "program": "our DFT code", "energy_above_hull_meV_per_atom": 77, "magnetic_order": "none"}, "notes_on_the_results": {"notes": ["Charges from +4 to −2 were calculated, in a supercell of 96 atoms whose images lie 10.7 Å apart. There, at one mean-value k-point, away from Γ, VASP relaxed 25 defect structures with PBEsol, and then, with r²SCAN, the best at each charge that the defect held. A relaxation stops, often at its first step in the second functional, once it is predicted to gain under 4 meV more in the first or 8 meV in the second, and that gain is counted. One that runs out of steps may have up to 50 meV left. The size correction (after Kumagai and Oba) uses a static permittivity of 12.0 to 13.6 by axis. Of two sites it is on the one that is lowest at a charge of 0, by 2.34 eV in PBEsol. Its other charges were started only there, and on another site its levels may differ.", "VASP then ran HSE06 on eight of the defect's structures and on the perfect cell, with the atoms held. Those are the states that were stable in r²SCAN or might become so, and the hybrid hasn't tested any other charge. The valence-band top is the perfect cell's highest level, moved by r²SCAN's step from its k-point to the true top, and the gap of 5.3 eV is HSE06's by our DFT code.", "The study in r²SCAN has these doubts. At a charge of −2, but for the move of the conduction-band bottom to HSE06's, electrons are bound hardly more deeply than in the perfect crystal, if at all, and may lie on the host. So that charge isn't counted. Whether a charge more negative than 0 is stable isn't known, since that turns on an energy that this method can't give. The hybrid ran only on its structures, so a level beside a charge of −2 isn't settled here either.", "As the Fermi level rises through the gap, the defect's charge seems to go from +3 to +2, then 0, then −2. (+3/+2) lies 0.27 eV above the valence-band top and 5.04 eV below the conduction-band bottom. (+2/0) lies 1.61 eV above the valence-band top and 3.70 eV below the conduction-band bottom. It takes more than one electron at once (negative U), and there the charge +1 lies 0.45 eV higher. (0/−2) isn't settled, and came out 3.12 eV above the valence-band top and 2.19 eV below the conduction-band bottom. It takes more than one electron at once (negative U), and there the charge −1 lies 0.24 eV higher.", "Counting from the valence-band top, the study from r²SCAN's energies, in the same gap, has (+3/+2) at 0.40 eV; (+2/0) at 1.50 eV; (0/−2) at 3.02 eV. Not all of that study's levels are settled.", "At a charge of 0, it has 1 O at 1.60 Å, where O had 1 O at 1.45 Å. At a charge of −2, it has 1 O at 1.60 Å, where O had 1 O at 1.45 Å. At a charge of +2, it has 2 O at 1.54 to 1.65 Å, where O had 1 O at 1.45 Å, and lies 0.8 Å off the site. At a charge of +3, with one unpaired electron and 42% of the atoms' spin on one S, it has 2 O at 1.49 to 1.56 Å, where O had 1 O at 1.45 Å, and lies 0.8 Å off the site.", "At a charge of +3, HSE06 leaves a force of 1.1 eV/Å, net of any in the perfect cell, on an atom, so that state might gain up to some tenths of an eV by relaxing.", "That near the valence-band top, and at so high a charge, (+3/+2) may not lie in the gap at all, given the error of the correction for the cell's size.", "In the study in r²SCAN, the last hole at a charge of +3 is bound hardly more deeply, if at all, than one that traps itself in the perfect crystal, which gains 0.62 eV with its self-interaction avoided. So it may belong or pass to the host, and that charge may not be stable. HSE06 often makes so wide a gap too narrow, by a few tenths of an eV or, in the widest, by over 2 eV, so levels may lie further from one edge or both than is given, and one just inside the true gap may be missed."]}, "run_times": {"this_property": ["Our DFT code, r²SCAN single point (6 atoms, 160 k-points): 4 s on 4 vCPUs (Intel Xeon 6975P-C).", "Our DFT code, HSE06 single point with band energies (6 atoms, 100 k-points, bands at 8 k-points): 19 s on 16 vCPUs (AMD EPYC).", "Our DFT code, r²SCAN single point with band energies (6 atoms, 300 k-points, bands at 4 k-points): 3 s on 4 vCPUs (AMD EPYC 9R45).", "Our DFT code, r²SCAN DFPT Γ-point phonons, permittivity and Born charges with their ground state (6 atoms, 160 k-points, further k-points of its own for the field's response): 13 s on 4 vCPUs (Intel Xeon 6975P-C).", "pydefect, finite-size charge corrections, 45 runs: 2 to 5 s each on 4 vCPUs (AMD EPYC), summing to 2.0 min.", "Its runs, timed or not, include those on the perfect crystal, and the semilocal search for the defect's structures."]}}